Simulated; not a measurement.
{"formula": "CuZr2S4", "space_group": "Fd-3m", "property": "orbital make-up of the electronic states", "method": {"name": "r²SCAN, with Löwdin's projections of the states", "program": "our DFT code", "known_error": "In our tests on 61 crystals, our DFT code and VASP agreed within 0.05 eV on a centre and 1 point on a share nine times in ten, but another choice of orbitals often changes a share by 10 to 60% of itself, and typically moves a centre by 0.1 eV, or by 0.3 for an early metal's d and 0.7 for a metal's p."}, "notes": ["Our DFT code projects the states on free atoms' orbitals, made orthogonal by Löwdin's method, and our own script averages over energy, so counts and shares are approximate.", "A shell's centre is the mean energy of the middle 80% of its filled states, over all its element's atoms, and its marks are the means around their 10% and 90% points. Its count includes its share of the bonds, so a formally empty shell has one too.", "Energies are from the Fermi level, and states are counted down to −12 eV, or −17 for Zr 4d and S 3p. A shell may have gaps between its marks, so its centre is a mean and needn't be a level. Weight in a distant band can pull a mark far out, and the centre too.", "Densities of states are of both spins, and are converged to about 5%, except beside narrow peaks and in dips. Those at the Fermi level are averaged over about 0.1 eV, so beside a steep edge they take in its tail.", "The rest of the states lies in shells that aren't named, such as most elements' outer s, or in no orbital, as between the atoms. Most metals' empty p shells aren't projected on, so their neighbours' counts and shares take in part of that weight."], "structure": {"origin_choice": 2, "cell": {"a": 10.403}, "sites": [["Cu", "8a", 0.125, 0.125, 0.125], ["Zr", "16d", 0.5, 0.5, 0.5], ["S", "32e", 0.2514, 0.2514, 0.2514]], "relaxed_in": "r²SCAN", "starting_structure": "a calculated one from the Materials Project"}, "values": {"filled_shells": {"Cu 3d": {"electrons_per_atom": 9.7, "centre_eV": -2.71, "lower_mark_eV": -4.8, "upper_mark_eV": -1.8}, "Zr 4d": {"electrons_per_atom": 2.7, "centre_eV": null, "lower_mark_eV": null, "upper_mark_eV": -0.7}, "S 3p": {"electrons_per_atom": 4.7, "centre_eV": -4.43, "lower_mark_eV": -6.0, "upper_mark_eV": -2.3}}, "states_at_the_fermi_level_per_eV_per_atom": 0.4, "mean_states_per_eV_per_atom_in_ranges_from_the_fermi_level": {"−1.5 to 0 eV": 0.14, "−0.3 to 0 eV": 0.29, "0 to 0.3 eV": 0.55, "0 to 1.5 eV": 0.53}, "shares_at_the_fermi_level_percent": {"Zr 4d": 76, "S 3p": 14, "Cu 3d": 2, "the rest": 8}, "states_at_the_fermi_level_per_eV_per_atom_of_its_element": {"Cu 3d": 0.069, "Zr 4d": 1.05, "S 3p": 0.096}}, "ground_state": {"method": "r²SCAN", "program": "our DFT code", "energy_above_hull_meV_per_atom": 0, "magnetic_order": "none"}, "notes_on_the_results": {"notes": ["Part of Zr 4d lies far down, among the s bands, which pull its lower mark down to −10.7 eV, and can pull its centre too, which comes out at −4.27 eV, so neither is given as a value.", "Within 1.5 eV of the Fermi level the density of states, per eV and atom and averaged over about 0.1 eV, is highest (0.63) at +1.40 eV. Within 1.5 eV of the Fermi level it is lowest (0.012) at −1.00 eV."]}, "run_times": {"this_property": ["Our DFT code, r²SCAN single point with density of states (14 atoms, 6×6×6 k-mesh, 11×11×11 k-mesh for the density of states): 13 s on 16 vCPUs (Intel Xeon)."]}}